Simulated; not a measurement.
{"series": "Mg adatoms at steps of Ir", "what_changes": "the step", "about": "These values are gathered from the members' own records, and the series may have further members that aren't given here. A pair of members is compared in the methods that have both. The methods disagree on it if two put it in opposite orders, each by more than any stated margin, and it's otherwise too close to tell if one is within that margin. Signs are counted likewise. A percentage is null where the mean size is within the margin. Agreement between methods doesn't show that they're right.", "quantities": [{"quantity": "barrier for hopping along the step's foot, in eV", "methods_and_checks": ["Plane-wave PAW in the DFT code. Sites and paths were searched on a learned potential that was corrected to each member's first method, and were converged in every semilocal one, while any hybrid's values are single points. The steps lie only four to six rows apart, and wider terraces weren't tried. That, the slab's thinness and its k-mesh can each move a small value by a large part of itself. A barrier for hopping is the highest saddle on the lowest route that was found from the adatom's lowest site to a copy of it, less that site's energy. Against 5 measured barriers along steps, r²SCAN+rVV10's median error is 35% (0.27 eV), and against 10 measured Ehrlich–Schwoebel barriers it is 0.15 eV (120% of their mean size), with 0.68 eV the worst. PBEsol's are 39% and 136%, and RPBE's 30% and 98%. Always guessing the median measured value would err by 18% and 0.05 eV (44%), so both miss our marks. It was noticed afterwards that one measured descent probably counts from a trap at the step's brink. Counted so, r²SCAN+rVV10's median error falls to 0.10 eV (85%), which still misses. Real steps have kinks, at which descent can be easier."], "members": [{"member": "a B step (with a triangular microfacet) of Ir(111)", "note": "Its own record lists a doubt.", "r²SCAN+rVV10": 0.273, "PBEsol": 0.286, "RPBE": 0.257}, {"member": "a close-packed step of Ir(100)", "r²SCAN+rVV10": 0.438, "PBEsol": 0.415, "RPBE": 0.399}, {"member": "an A step (with a square microfacet) of Ir(111)", "r²SCAN+rVV10": 0.44, "PBEsol": 0.42, "RPBE": 0.411}], "agreement": {"margin": 0.02, "all methods": {"on_each_member's_sign": {"agree": 3, "disagree": 0}, "on_each_pair's_order": {"agree": 2, "disagree": 0, "too_close_to_tell": 1}}, "PBEsol against r²SCAN+rVV10": {"on_each_member's_sign": {"agree": 3, "disagree": 0}, "on_each_pair's_order": {"agree": 2, "disagree": 0, "too_close_to_tell": 1}, "mean_difference": -0.01, "mean_absolute_difference_as_percent_of_the_mean_size": 4.9, "mean_absolute_difference_in_changes_between_members_as_percent_of_their_mean_size": 21.6}, "RPBE against r²SCAN+rVV10": {"on_each_member's_sign": {"agree": 3, "disagree": 0}, "on_each_pair's_order": {"agree": 2, "disagree": 0, "too_close_to_tell": 1}, "mean_difference": -0.028, "mean_absolute_difference_as_percent_of_the_mean_size": 7.3, "mean_absolute_difference_in_changes_between_members_as_percent_of_their_mean_size": 13.8}}}, {"quantity": "Ehrlich–Schwoebel barrier, by a hop, in eV", "methods_and_checks": ["Plane-wave PAW in the DFT code. Sites and paths were searched on a learned potential that was corrected to each member's first method, and were converged in every semilocal one, while any hybrid's values are single points. The steps lie only four to six rows apart, and wider terraces weren't tried. That, the slab's thinness and its k-mesh can each move a small value by a large part of itself. An Ehrlich–Schwoebel barrier is the descent's saddle less that of the terrace's hop. Against 5 measured barriers along steps, r²SCAN+rVV10's median error is 35% (0.27 eV), and against 10 measured Ehrlich–Schwoebel barriers it is 0.15 eV (120% of their mean size), with 0.68 eV the worst. PBEsol's are 39% and 136%, and RPBE's 30% and 98%. Always guessing the median measured value would err by 18% and 0.05 eV (44%), so both miss our marks. It was noticed afterwards that one measured descent probably counts from a trap at the step's brink. Counted so, r²SCAN+rVV10's median error falls to 0.10 eV (85%), which still misses. Real steps have kinks, at which descent can be easier."], "members": [{"member": "a B step (with a triangular microfacet) of Ir(111)", "note": "Its own record lists a doubt.", "r²SCAN+rVV10": 0.352, "PBEsol": 0.315, "RPBE": 0.28}, {"member": "a close-packed step of Ir(100)", "r²SCAN+rVV10": 0.461, "PBEsol": 0.418, "RPBE": 0.359}, {"member": "an A step (with a square microfacet) of Ir(111)", "r²SCAN+rVV10": 0.217, "PBEsol": 0.182, "RPBE": 0.145}], "agreement": {"margin": 0.02, "all methods": {"on_each_member's_sign": {"agree": 3, "disagree": 0}, "on_each_pair's_order": {"agree": 3, "disagree": 0}}, "PBEsol against r²SCAN+rVV10": {"on_each_member's_sign": {"agree": 3, "disagree": 0}, "on_each_pair's_order": {"agree": 3, "disagree": 0}, "mean_difference": -0.0383, "mean_absolute_difference_as_percent_of_the_mean_size": 11.2, "mean_absolute_difference_in_changes_between_members_as_percent_of_their_mean_size": 3.3}, "RPBE against r²SCAN+rVV10": {"on_each_member's_sign": {"agree": 3, "disagree": 0}, "on_each_pair's_order": {"agree": 3, "disagree": 0}, "mean_difference": -0.082, "mean_absolute_difference_as_percent_of_the_mean_size": 23.9, "mean_absolute_difference_in_changes_between_members_as_percent_of_their_mean_size": 12.3}}}, {"quantity": "energy at the step's foot, from the terrace, in eV", "methods_and_checks": ["Plane-wave PAW in the DFT code. Sites and paths were searched on a learned potential that was corrected to each member's first method, and were converged in every semilocal one, while any hybrid's values are single points. The steps lie only four to six rows apart, and wider terraces weren't tried. That, the slab's thinness and its k-mesh can each move a small value by a large part of itself. It is negative where the step's foot binds the adatom more strongly than the terrace does. It wasn't checked against measurements."], "members": [{"member": "a B step (with a triangular microfacet) of Ir(111)", "note": "Its own record lists a doubt.", "r²SCAN+rVV10": -0.692, "PBEsol": -0.711, "RPBE": -0.612}, {"member": "a close-packed step of Ir(100)", "r²SCAN+rVV10": -0.312, "PBEsol": -0.327, "RPBE": -0.28}, {"member": "an A step (with a square microfacet) of Ir(111)", "r²SCAN+rVV10": -1.141, "PBEsol": -1.111, "RPBE": -1.007}], "agreement": {"margin": 0.02, "all methods": {"on_each_member's_sign": {"agree": 3, "disagree": 0}, "on_each_pair's_order": {"agree": 3, "disagree": 0}}, "PBEsol against r²SCAN+rVV10": {"on_each_member's_sign": {"agree": 3, "disagree": 0}, "on_each_pair's_order": {"agree": 3, "disagree": 0}, "mean_difference": -0.00133, "mean_absolute_difference_as_percent_of_the_mean_size": 3.0, "mean_absolute_difference_in_changes_between_members_as_percent_of_their_mean_size": 5.9}, "RPBE against r²SCAN+rVV10": {"on_each_member's_sign": {"agree": 3, "disagree": 0}, "on_each_pair's_order": {"agree": 3, "disagree": 0}, "mean_difference": 0.082, "mean_absolute_difference_as_percent_of_the_mean_size": 11.5, "mean_absolute_difference_in_changes_between_members_as_percent_of_their_mean_size": 12.3}}}, {"quantity": "adsorption energy at the step's foot, in eV", "methods_and_checks": ["Plane-wave PAW in the DFT code. Sites and paths were searched on a learned potential that was corrected to each member's first method, and were converged in every semilocal one, while any hybrid's values are single points. The steps lie only four to six rows apart, and wider terraces weren't tried. That, the slab's thinness and its k-mesh can each move a small value by a large part of itself. An adsorption energy is from the clean slab and the free atom, and is negative where the atom binds. Against 26 measured adsorption energies of metal atoms, nearly all on metals, r²SCAN+rVV10's median error is 26% (0.53 eV; always guessing the measured median gives 15%), and it binds too strongly in 21. That misses our mark of 10%."], "members": [{"member": "a B step (with a triangular microfacet) of Ir(111)", "note": "Its own record lists a doubt.", "r²SCAN+rVV10": -3.738, "PBEsol": -3.573, "RPBE": -2.866}, {"member": "a close-packed step of Ir(100)", "r²SCAN+rVV10": -4.208, "PBEsol": -3.975, "RPBE": -3.261}, {"member": "an A step (with a square microfacet) of Ir(111)", "r²SCAN+rVV10": -4.187, "PBEsol": -3.956, "RPBE": -3.249}], "agreement": {"margin": 0.02, "all methods": {"on_each_member's_sign": {"agree": 3, "disagree": 0}, "on_each_pair's_order": {"agree": 2, "disagree": 0, "too_close_to_tell": 1}}, "PBEsol against r²SCAN+rVV10": {"on_each_member's_sign": {"agree": 3, "disagree": 0}, "on_each_pair's_order": {"agree": 2, "disagree": 0, "too_close_to_tell": 1}, "mean_difference": 0.21, "mean_absolute_difference_as_percent_of_the_mean_size": 5.2, "mean_absolute_difference_in_changes_between_members_as_percent_of_their_mean_size": 14.5}, "RPBE against r²SCAN+rVV10": {"on_each_member's_sign": {"agree": 3, "disagree": 0}, "on_each_pair's_order": {"agree": 2, "disagree": 0, "too_close_to_tell": 1}, "mean_difference": 0.919, "mean_absolute_difference_as_percent_of_the_mean_size": 22.7, "mean_absolute_difference_in_changes_between_members_as_percent_of_their_mean_size": 16.0}}}]}